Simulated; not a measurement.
{"material": "A stack of MoSe₂, WSe₂ and MoSe₂, from the bottom, stacked as AbA CaC AcA", "series": ["A stack of MoSe₂, WSe₂ and MoSe₂, from the bottom: the stacking changes"], "method": "Plane-wave PAW DFT in VASP, with static nuclei and a dipole correction, for a free-standing stack. It's relaxed in r²SCAN+rVV10 at 380 eV and 12×12 k-points, and again in each of rev-vdW-DF2, optB86b-vdW and LDA, on that method's own lattice. The layers are strained to one lattice, at which their tensions cancel, so there is no moiré. HSE06-D3(BJ) gives single points on the r²SCAN+rVV10 structures, at 350 eV and 9×9 k-points. Levels are generalised Kohn–Sham ones, on the mesh and the lines of symmetry, or for HSE06 on its mesh and at the main method's edges and valleys. Spin–orbit coupling is left out unless it's named, and starts with spin were tried in r²SCAN+rVV10. Each layer's type of structure is assumed, and it may never have been made in that form. The stacking is chosen, and keeps its threefold symmetry. It needn't be the lowest. The FFT grids are set by hand, so that compared runs share them, and VASP warns wherever one is under its accurate size.", "definitions": "A stacking's letters are its planes' sites from the bottom, with capitals for the anions and a space between layers. Two layers are parallel if the sites run the same way from the first plane of each to its second. The binding energy is against the layers alone on the same lattice, per area of one interface, and a spacing is between the facing planes of atoms. The potential's step is the electrostatic potential in the vacuum above less that below, and so is positive where the dipole points up. An electron's vacuum level is that much higher below than above. The polarisation is the dipole per area, which is ε₀ times the step. The moved electrons are those that cross the middle of a gap as the layers are put together.", "known_errors": ["Against measurements, r²SCAN+rVV10's mean absolute error, as a share of their mean, is 16% for the steps of BN's and four dichalcogenides' parallel stacks of 2 to 6 layers (chiefly Wang et al., arXiv:2108.07659, and Cao et al., arXiv:2407.20303; 14 values, mostly too low; 18% in changes between like cases, with 13 of 16 the right way; mark met); 0.3% for hexagonal layers' lattice constants, against their bulk crystals' (11 values, mostly too high; 2.2% in changes between like cases, with 53 of 53 the right way; mark met); 1.6% for the distances between layers' middles, against their bulk crystals' (13 values, mostly too high; 3.4% in changes between like cases, with 67 of 67 the right way; mark met). The marks are our own, and were set beforehand.", "r²SCAN+rVV10's steps are 10% off measured ones in bilayers and 20% in thicker stacks, for BN and dichalcogenides. It puts MoS₂'s above those of WS₂, MoSe₂ and WSe₂, where the one study of all four puts it lowest.", "The LDA has no long-range dispersion. Its binding energies in an early sample of bilayers differ from r²SCAN+rVV10's by 34% (144 cases, mostly below, and 50% at worst).", "Band edges and gaps weren't checked against measurements. These methods' gaps, HSE06's included, are usually under a free layer's quasiparticle gap."], "layers": [{"layer": "MoSe₂", "structure": "trigonal prismatic (H)", "r²SCAN+rVV10": {"own_lattice_constant_A": 3.302, "strain_percent": 0.01, "size_of_its_own_step_V": 0.0}}, {"layer": "WSe₂", "structure": "trigonal prismatic (H)", "r²SCAN+rVV10": {"own_lattice_constant_A": 3.303, "strain_percent": -0.02, "size_of_its_own_step_V": 0.0}}], "each_layer_against_the_one_below": ["parallel", "antiparallel"], "lattice_constant_A": {"r²SCAN+rVV10": 3.303, "rev-vdW-DF2": 3.296, "optB86b-vdW": 3.293, "LDA": 3.247}, "binding_energy_meV_per_A2": {"r²SCAN+rVV10": 21.83, "LDA": 13.12}, "spacings_from_the_bottom_A": {"r²SCAN+rVV10": [3.265, 3.261], "rev-vdW-DF2": [3.168, 3.17], "optB86b-vdW": [3.179, 3.179], "LDA": [3.062, 3.058]}, "potential's_step_mV": {"r²SCAN+rVV10": 48.4, "rev-vdW-DF2": 54.4, "optB86b-vdW": 51.8, "LDA": 66.9, "HSE06-D3(BJ)": 45.8}, "methods_agree_on_its_sign": "yes", "polarisation_pC_per_m": {"r²SCAN+rVV10": 0.429, "rev-vdW-DF2": 0.482, "optB86b-vdW": 0.459, "LDA": 0.592, "HSE06-D3(BJ)": 0.406}, "electrons_moved_up_across_each_gap_1e12_per_cm2": {"r²SCAN+rVV10": [-2.57, 1.15]}, "gap_eV": {"r²SCAN+rVV10": 1.188, "rev-vdW-DF2": 1.038, "rev-vdW-DF2 with spin–orbit coupling": 0.949, "optB86b-vdW": 1.062, "LDA": 0.965, "HSE06": 1.561}, "valence_and_conduction_edges_against_the_vacuum_above_eV": {"r²SCAN+rVV10": [-5.189, -4.0], "rev-vdW-DF2": [-5.195, -4.157], "rev-vdW-DF2 with spin–orbit coupling": [-5.144, -4.195], "optB86b-vdW": [-5.16, -4.098], "LDA": [-5.167, -4.202], "HSE06": [-5.371, -3.809]}, "their_places": {"r²SCAN+rVV10": ["Γ, with 21%, 64% and 16% on the layers from the bottom", "K, with 0%, 0% and 100% on the layers from the bottom"], "rev-vdW-DF2 with spin–orbit coupling": ["K, with 0%, 98% and 2% on the layers from the bottom", "0.56 of the way from Γ to K, with 22%, 42% and 36% on the layers from the bottom"], "HSE06": ["Γ, with 20%, 65% and 16% on the layers from the bottom", "K, with 0%, 0% and 100% on the layers from the bottom"]}, "r²SCAN+rVV10_structure": {"cell_A": [[2.8601, -1.6513, 0.0], [2.8601, 1.6513, 0.0], [0.0, 0.0, 31.0]], "fractional_positions": {"Se": "0.0000 0.0000 0.2338; 0.0000 0.0000 0.3409; 0.6667 0.6667 0.4462; 0.6667 0.6667 0.5539; 0.0000 0.0000 0.6590; 0.0000 0.0000 0.7662", "Mo": "0.3333 0.3333 0.2873; 0.6667 0.6667 0.7126", "W": "0.0000 0.0000 0.5000"}}, "run_times": ["r²SCAN+rVV10 relaxation in VASP, 8 runs (3 atoms): 31 to 112 s each on 8 vCPUs (AMD EPYC).", "r²SCAN+rVV10 relaxation in VASP, 5 runs (3 to 9 atoms): 89 to 472 s each on 16 vCPUs (AMD EPYC, Intel Xeon).", "r²SCAN+rVV10 single point and bands in VASP (9 atoms): 185 s on 16 vCPUs (AMD EPYC).", "rev-vdW-DF2 relaxation in VASP, 11 runs (3 to 9 atoms): 29 to 236 s each on 8 vCPUs (AMD EPYC, Intel Xeon).", "rev-vdW-DF2 single point and bands in VASP (9 atoms): 141 s on 16 vCPUs (AMD EPYC).", "rev-vdW-DF2 single point and bands with spin–orbit coupling in VASP (9 atoms): 337 s on 32 vCPUs (AMD EPYC).", "optB86b-vdW relaxation in VASP, 11 runs (3 to 9 atoms): 61 to 353 s each on 8 vCPUs (AMD EPYC, Intel Xeon).", "optB86b-vdW single point and bands in VASP (9 atoms): 108 s on 16 vCPUs (AMD EPYC).", "LDA relaxation in VASP, 11 runs (3 to 9 atoms): 29 to 253 s each on 8 vCPUs (AMD EPYC).", "LDA single point and bands in VASP (9 atoms): 134 s on 16 vCPUs (AMD EPYC).", "r²SCAN+rVV10 single points with spin in VASP (9 atoms): 484 s on 16 vCPUs (AMD EPYC).", "r²SCAN+rVV10 single points of the layers, together and alone, in VASP (9 atoms): 172 s on 16 vCPUs (Intel Xeon).", "HSE06-D3(BJ) single point in VASP (9 atoms): 3,198 s on 32 vCPUs (AMD EPYC)."]}